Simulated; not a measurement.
{"series": "Responses to fields and strains: GaN with n Sc on cation sites, in a cell of 48 formula units, as a film at +3% strain", "what_changes": "the number n", "about": "These values are gathered from the members' own records, and the series may have further members that aren't given here. A pair of members is compared in the methods that have both. The methods disagree on it if two put it in opposite orders, each by more than any stated margin, and it's otherwise too close to tell if one is within that margin. Signs are counted likewise. A percentage is null where the mean size is within the margin. Agreement between methods doesn't show that they're right.", "quantities": [{"quantity": "the wurtzite phase's static permittivity along c", "methods_and_checks": ["DFT, for one domain at 0 K, from structures that the learned potential PET-MAD proposed. Each functional has its own relaxations. Against measurements, the static permittivity of stress-free cells in r²SCAN+rVV10 had errors of +0 to +1% (2 values) in GaN."], "members": [{"member": "n = 0 (Ga48N48)", "r²SCAN+rVV10": 10.91, "r²SCAN": 10.96, "PBEsol": 11.63, "LDA": 11.11}, {"member": "n = 4 (Ga44Sc4N48)", "r²SCAN+rVV10": 11.86, "r²SCAN": 11.9, "PBEsol": 12.62, "LDA": 12.14}, {"member": "n = 8 (Ga40Sc8N48)", "r²SCAN+rVV10": 12.96, "r²SCAN": 12.97, "PBEsol": 13.76, "LDA": 13.34}, {"member": "n = 12 (Ga36Sc12N48)", "r²SCAN+rVV10": 14.42, "r²SCAN": 14.39, "PBEsol": 15.34, "LDA": 14.98}, {"member": "n = 16 (Ga32Sc16N48)", "r²SCAN+rVV10": 15.91, "r²SCAN": 15.78, "PBEsol": 16.96, "LDA": 16.69}, {"member": "n = 20 (Ga28Sc20N48)", "r²SCAN+rVV10": 17.65, "r²SCAN": 17.33, "PBEsol": 18.8, "LDA": 18.75}, {"member": "n = 24 (Ga24Sc24N48)", "r²SCAN+rVV10": 22.72, "r²SCAN": 21.47, "PBEsol": 24.58, "LDA": 25.98}], "agreement": {"margin": 0.05, "all methods": {"on_each_member's_sign": {"agree": 7, "disagree": 0}, "on_each_pair's_order": {"agree": 21, "disagree": 0}}, "r²SCAN against r²SCAN+rVV10": {"on_each_member's_sign": {"agree": 7, "disagree": 0}, "on_each_pair's_order": {"agree": 21, "disagree": 0}, "mean_difference": -0.233, "mean_absolute_difference_as_percent_of_the_mean_size": 1.7, "mean_absolute_difference_in_changes_between_members_as_percent_of_their_mean_size": 9.5}, "PBEsol against r²SCAN+rVV10": {"on_each_member's_sign": {"agree": 7, "disagree": 0}, "on_each_pair's_order": {"agree": 21, "disagree": 0}, "mean_difference": 1.04, "mean_absolute_difference_as_percent_of_the_mean_size": 6.8, "mean_absolute_difference_in_changes_between_members_as_percent_of_their_mean_size": 8.9}, "LDA against r²SCAN+rVV10": {"on_each_member's_sign": {"agree": 7, "disagree": 0}, "on_each_pair's_order": {"agree": 21, "disagree": 0}, "mean_difference": 0.937, "mean_absolute_difference_as_percent_of_the_mean_size": 6.2, "mean_absolute_difference_in_changes_between_members_as_percent_of_their_mean_size": 22.5}}}, {"quantity": "the wurtzite phase's e33, in C/m²", "methods_and_checks": ["DFT, for one domain at 0 K, from structures that the learned potential PET-MAD proposed. Each functional has its own relaxations. This quantity wasn't checked against measurements in GaN."], "members": [{"member": "n = 0 (Ga48N48)", "r²SCAN+rVV10": 1.14, "r²SCAN": 1.08, "PBEsol": 1.1, "LDA": 1.15}, {"member": "n = 4 (Ga44Sc4N48)", "r²SCAN+rVV10": 1.52, "r²SCAN": 1.44, "PBEsol": 1.48, "LDA": 1.56}, {"member": "n = 8 (Ga40Sc8N48)", "r²SCAN+rVV10": 1.91, "r²SCAN": 1.82, "PBEsol": 1.88, "LDA": 1.99}, {"member": "n = 12 (Ga36Sc12N48)", "r²SCAN+rVV10": 2.37, "r²SCAN": 2.26, "PBEsol": 2.38, "LDA": 2.51}, {"member": "n = 16 (Ga32Sc16N48)", "r²SCAN+rVV10": 2.82, "r²SCAN": 2.69, "PBEsol": 2.86, "LDA": 3.03}, {"member": "n = 20 (Ga28Sc20N48)", "r²SCAN+rVV10": 3.36, "r²SCAN": 3.19, "PBEsol": 3.42, "LDA": 3.63}, {"member": "n = 24 (Ga24Sc24N48)", "r²SCAN+rVV10": 4.26, "r²SCAN": 4.03, "PBEsol": 4.44, "LDA": 4.73}], "agreement": {"margin": 0.015, "all methods": {"on_each_member's_sign": {"agree": 7, "disagree": 0}, "on_each_pair's_order": {"agree": 21, "disagree": 0}}, "r²SCAN against r²SCAN+rVV10": {"on_each_member's_sign": {"agree": 7, "disagree": 0}, "on_each_pair's_order": {"agree": 21, "disagree": 0}, "mean_difference": -0.124, "mean_absolute_difference_as_percent_of_the_mean_size": 5.0, "mean_absolute_difference_in_changes_between_members_as_percent_of_their_mean_size": 5.2}, "PBEsol against r²SCAN+rVV10": {"on_each_member's_sign": {"agree": 7, "disagree": 0}, "on_each_pair's_order": {"agree": 21, "disagree": 0}, "mean_difference": 0.0257, "mean_absolute_difference_as_percent_of_the_mean_size": 2.3, "mean_absolute_difference_in_changes_between_members_as_percent_of_their_mean_size": 6.7}, "LDA against r²SCAN+rVV10": {"on_each_member's_sign": {"agree": 7, "disagree": 0}, "on_each_pair's_order": {"agree": 21, "disagree": 0}, "mean_difference": 0.174, "mean_absolute_difference_as_percent_of_the_mean_size": 7.0, "mean_absolute_difference_in_changes_between_members_as_percent_of_their_mean_size": 14.1}}}, {"quantity": "the wurtzite phase's d33 with its plane clamped, in pm/V", "methods_and_checks": ["DFT, for one domain at 0 K, from structures that the learned potential PET-MAD proposed. Each functional has its own relaxations. This quantity wasn't checked against measurements in GaN."], "members": [{"member": "n = 0 (Ga48N48)", "r²SCAN+rVV10": 3.33, "r²SCAN": 3.19, "PBEsol": 3.39, "LDA": 3.33}, {"member": "n = 4 (Ga44Sc4N48)", "r²SCAN+rVV10": 5.19, "r²SCAN": 4.94, "PBEsol": 5.35, "LDA": 5.3}, {"member": "n = 8 (Ga40Sc8N48)", "r²SCAN+rVV10": 7.7, "r²SCAN": 7.31, "PBEsol": 8.04, "LDA": 8.04}, {"member": "n = 12 (Ga36Sc12N48)", "r²SCAN+rVV10": 11.25, "r²SCAN": 10.7, "PBEsol": 12.07, "LDA": 12.13}, {"member": "n = 16 (Ga32Sc16N48)", "r²SCAN+rVV10": 16.32, "r²SCAN": 15.41, "PBEsol": 17.86, "LDA": 18.02}, {"member": "n = 20 (Ga28Sc20N48)", "r²SCAN+rVV10": 24.22, "r²SCAN": 22.75, "PBEsol": 26.9, "LDA": 27.19}, {"member": "n = 24 (Ga24Sc24N48)", "r²SCAN+rVV10": 33.84, "r²SCAN": 32.93, "PBEsol": 38.75, "LDA": 36.82}], "agreement": {"margin": 0.05, "all methods": {"on_each_member's_sign": {"agree": 7, "disagree": 0}, "on_each_pair's_order": {"agree": 21, "disagree": 0}}, "r²SCAN against r²SCAN+rVV10": {"on_each_member's_sign": {"agree": 7, "disagree": 0}, "on_each_pair's_order": {"agree": 21, "disagree": 0}, "mean_difference": -0.66, "mean_absolute_difference_as_percent_of_the_mean_size": 4.5, "mean_absolute_difference_in_changes_between_members_as_percent_of_their_mean_size": 4.2}, "PBEsol against r²SCAN+rVV10": {"on_each_member's_sign": {"agree": 7, "disagree": 0}, "on_each_pair's_order": {"agree": 21, "disagree": 0}, "mean_difference": 1.5, "mean_absolute_difference_as_percent_of_the_mean_size": 10.3, "mean_absolute_difference_in_changes_between_members_as_percent_of_their_mean_size": 15.0}, "LDA against r²SCAN+rVV10": {"on_each_member's_sign": {"agree": 7, "disagree": 0}, "on_each_pair's_order": {"agree": 21, "disagree": 0}, "mean_difference": 1.28, "mean_absolute_difference_as_percent_of_the_mean_size": 8.8, "mean_absolute_difference_in_changes_between_members_as_percent_of_their_mean_size": 11.6}}}, {"quantity": "the wurtzite phase's thickness coupling kt², in %", "methods_and_checks": ["DFT, for one domain at 0 K, from structures that the learned potential PET-MAD proposed. Each functional has its own relaxations. This quantity wasn't checked against measurements in GaN."], "members": [{"member": "n = 0 (Ga48N48)", "r²SCAN+rVV10": 3.8, "r²SCAN": 3.4, "PBEsol": 3.5, "LDA": 3.8}, {"member": "n = 4 (Ga44Sc4N48)", "r²SCAN+rVV10": 7.0, "r²SCAN": 6.3, "PBEsol": 6.6, "LDA": 7.1}, {"member": "n = 8 (Ga40Sc8N48)", "r²SCAN+rVV10": 11.4, "r²SCAN": 10.4, "PBEsol": 11.1, "LDA": 11.9}, {"member": "n = 12 (Ga36Sc12N48)", "r²SCAN+rVV10": 17.3, "r²SCAN": 15.9, "PBEsol": 17.4, "LDA": 18.6}, {"member": "n = 16 (Ga32Sc16N48)", "r²SCAN+rVV10": 24.6, "r²SCAN": 22.9, "PBEsol": 25.4, "LDA": 27.0}, {"member": "n = 20 (Ga28Sc20N48)", "r²SCAN+rVV10": 34.2, "r²SCAN": 32.1, "PBEsol": 35.6, "LDA": 37.3}, {"member": "n = 24 (Ga24Sc24N48)", "r²SCAN+rVV10": 41.7, "r²SCAN": 41.1, "PBEsol": 44.1, "LDA": 43.1}], "agreement": {"margin": 0.15, "all methods": {"on_each_member's_sign": {"agree": 7, "disagree": 0}, "on_each_pair's_order": {"agree": 21, "disagree": 0}}, "r²SCAN against r²SCAN+rVV10": {"on_each_member's_sign": {"agree": 7, "disagree": 0}, "on_each_pair's_order": {"agree": 21, "disagree": 0}, "mean_difference": -1.13, "mean_absolute_difference_as_percent_of_the_mean_size": 5.6, "mean_absolute_difference_in_changes_between_members_as_percent_of_their_mean_size": 4.4}, "PBEsol against r²SCAN+rVV10": {"on_each_member's_sign": {"agree": 7, "disagree": 0}, "on_each_pair's_order": {"agree": 21, "disagree": 0}, "mean_difference": 0.529, "mean_absolute_difference_as_percent_of_the_mean_size": 4.1, "mean_absolute_difference_in_changes_between_members_as_percent_of_their_mean_size": 7.1}, "LDA against r²SCAN+rVV10": {"on_each_member's_sign": {"agree": 7, "disagree": 0}, "on_each_pair's_order": {"agree": 21, "disagree": 0}, "mean_difference": 1.26, "mean_absolute_difference_as_percent_of_the_mean_size": 6.3, "mean_absolute_difference_in_changes_between_members_as_percent_of_their_mean_size": 8.2}}}, {"quantity": "the wurtzite phase's C33, in GPa", "methods_and_checks": ["DFT, for one domain at 0 K, from structures that the learned potential PET-MAD proposed. Each functional has its own relaxations. Against measurements, the stiffness of stress-free cells in r²SCAN+rVV10 had errors of −2 to +5% (5 values) in GaN."], "members": [{"member": "n = 0 (Ga48N48)", "r²SCAN+rVV10": 343.0, "r²SCAN": 340.0, "PBEsol": 324.0, "LDA": 347.0}, {"member": "n = 4 (Ga44Sc4N48)", "r²SCAN+rVV10": 292.0, "r²SCAN": 291.0, "PBEsol": 277.0, "LDA": 294.0}, {"member": "n = 8 (Ga40Sc8N48)", "r²SCAN+rVV10": 248.0, "r²SCAN": 249.0, "PBEsol": 234.0, "LDA": 248.0}, {"member": "n = 12 (Ga36Sc12N48)", "r²SCAN+rVV10": 210.0, "r²SCAN": 211.0, "PBEsol": 197.0, "LDA": 207.0}, {"member": "n = 16 (Ga32Sc16N48)", "r²SCAN+rVV10": 173.0, "r²SCAN": 175.0, "PBEsol": 160.0, "LDA": 168.0}, {"member": "n = 20 (Ga28Sc20N48)", "r²SCAN+rVV10": 139.0, "r²SCAN": 140.0, "PBEsol": 127.0, "LDA": 134.0}, {"member": "n = 24 (Ga24Sc24N48)", "r²SCAN+rVV10": 126.0, "r²SCAN": 122.0, "PBEsol": 114.0, "LDA": 128.0}], "agreement": {"margin": 1.5, "all methods": {"on_each_member's_sign": {"agree": 7, "disagree": 0}, "on_each_pair's_order": {"agree": 21, "disagree": 0}}, "r²SCAN against r²SCAN+rVV10": {"on_each_member's_sign": {"agree": 7, "disagree": 0}, "on_each_pair's_order": {"agree": 21, "disagree": 0}, "mean_difference": -0.429, "mean_absolute_difference_as_percent_of_the_mean_size": 0.8, "mean_absolute_difference_in_changes_between_members_as_percent_of_their_mean_size": 2.7}, "PBEsol against r²SCAN+rVV10": {"on_each_member's_sign": {"agree": 7, "disagree": 0}, "on_each_pair's_order": {"agree": 21, "disagree": 0}, "mean_difference": -14.0, "mean_absolute_difference_as_percent_of_the_mean_size": 6.4, "mean_absolute_difference_in_changes_between_members_as_percent_of_their_mean_size": 2.7}, "LDA against r²SCAN+rVV10": {"on_each_member's_sign": {"agree": 7, "disagree": 0}, "on_each_pair's_order": {"agree": 21, "disagree": 0}, "mean_difference": -0.714, "mean_absolute_difference_as_percent_of_the_mean_size": 1.4, "mean_absolute_difference_in_changes_between_members_as_percent_of_their_mean_size": 4.5}}}]}